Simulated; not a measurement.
{"formula": "Tl3Mg2Cl7", "space_group": "Cmmm", "property": "electric field gradients and quadrupole couplings", "method": {"name": "r²SCAN+rVV10", "program": "dft", "known_error": "In our tests on 74 crystals, 83 quadrupole couplings of various elements lay typically 10% from the measured ones, and within 25% four times in five, though small ones can be far off."}, "notes": ["The gradients are for atoms at rest. Vzz is the tensor's principal value of largest size. A coupling is the size of eQVzz/h, for the isotope's tabulated quadrupole moment Q (Stone, IAEA, INDC(NDS)-0833, 2021). A site's number counts its element's sites in the structure's order.", "Spin–orbit coupling is left out, which can move the gradients at and beside Tl. In our tests it moved some heavy elements' by next to nothing, and Bi's in Bi₂Se₃ by over half.", "We haven't compared a gradient at Tl1 and Tl2 with measurement, so the known error doesn't cover it.", "The remaining notes are on the crystal's structure and ground state.", "Without spin–orbit coupling, the gap in r²SCAN+rVV10 of a halide of Tl or Pb is typically about 10% too narrow.", "With spin–orbit coupling a gap in r²SCAN+rVV10 is usually too narrow, so it needn't be nearer the real one than the gap without."], "caution": "The crystal's structure or ground state is in some doubt; see the notes after the results.", "structure": {"cell": {"a": 4.981, "b": 24.718, "c": 4.858}, "sites": [["Tl", "2a", 0, 0, 0], ["Tl", "4i", 0, 0.1903, 0], ["Mg", "4j", 0, 0.3979, 0.5], ["Cl", "2c", 0.5, 0, 0.5], ["Cl", "4i", 0, 0.4011, 0], ["Cl", "4j", 0, 0.0985, 0.5], ["Cl", "4j", 0, 0.3001, 0.5]], "relaxed_in": "r²SCAN+rVV10", "starting_structure": "a calculated one from the Alexandria database"}, "values": {"sites": {"Tl1": {"Vzz_1e21_V_per_m2": -0.96, "asymmetry": 0.67}, "Tl2": {"Vzz_1e21_V_per_m2": -2.35, "asymmetry": 0.75}, "Mg": {"Vzz_1e21_V_per_m2": 0.55, "asymmetry": 0.77, "isotope": "25Mg", "quadrupole_coupling_size_MHz": 2.64, "highest_NQR_line_MHz": 0.725}, "Cl1": {"Vzz_1e21_V_per_m2": 6.71, "asymmetry": 0.07, "Vzz_axis": "along b (towards a neighbouring Mg)", "isotope": "35Cl", "quadrupole_coupling_size_MHz": 13.3, "highest_NQR_line_MHz": 6.64}, "Cl2": {"Vzz_1e21_V_per_m2": 6.03, "asymmetry": 0.25, "Vzz_axis": "along c (towards a neighbouring Mg)", "isotope": "35Cl", "quadrupole_coupling_size_MHz": 11.9, "highest_NQR_line_MHz": 6.01}, "Cl3": {"Vzz_1e21_V_per_m2": 5.68, "asymmetry": 0.21, "Vzz_axis": "along a (towards a neighbouring Mg)", "isotope": "35Cl", "quadrupole_coupling_size_MHz": 11.2, "highest_NQR_line_MHz": 5.65}, "Cl4": {"Vzz_1e21_V_per_m2": -2.73, "asymmetry": 0.67, "Vzz_axis": "along a", "isotope": "35Cl", "quadrupole_coupling_size_MHz": 5.4, "highest_NQR_line_MHz": 2.89}}}, "ground_state": {"method": "r²SCAN+rVV10", "program": "dft", "energy_above_hull_meV_per_atom": 21, "magnetic_order": "none"}, "notes_on_the_results": {"notes": ["By Löwdin's projections, Cl1's p orbital along the axis of Vzz holds 1.87 electrons, and the two across it 1.90 each on average; Cl2's p orbital along the axis of Vzz holds 1.88 electrons, and the two across it 1.89 each on average; Cl3's p orbital along the axis of Vzz holds 1.88 electrons, and the two across it 1.88 each on average. These counts move charge from anions to cations, so they compare only between sites with like neighbours, and to about 0.03 electron. In our tests an imbalance of under 0.2 electron followed the gradient poorly.", "The remaining notes are on the crystal's structure and ground state.", "The crystal's strongest bonds, judged by their lengths, formed layers before its relaxation, and now form a three-dimensional network."]}, "run_times": {"this_property": ["r²SCAN+rVV10 single point with electric field gradients (12 atoms, 128 k-points): 20 s on 4 vCPUs (Intel Xeon).", "r²SCAN+rVV10 single point (12 atoms, 128 k-points): 35 s on 4 vCPUs (Intel Xeon).", "Together these used 3.7 vCPU-minutes."]}}